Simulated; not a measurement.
{"formula": "Sr2InSnN", "space_group": "P2_1/m", "property": "relaxed structure and formation energy", "method": {"name": "r²SCAN+rVV10", "program": "dft"}, "notes": ["The values with spin–orbit coupling rest on a further run, with no atom moved. All the others leave it out.", "The hull is built from a list of measured and predicted phases of these elements, in the same method. Most of those were relaxed by a learned potential and then loosely by DFT, which in a few left the potential's cell as it was.", "A label such as Sr1 counts that element's sites, in the structure's order.", "The formation energy is relative to fcc Sr (ferromagnetic in r²SCAN+rVV10, unlike the real metal; the moments lower that metal by about 8 meV per Sr atom), fcc In, grey Sn and N₂ molecules.", "Our list of phases has no other structure of this formula, so none was compared."], "caution": "Some of these results are doubtful; see the notes after them.", "values": {"formation_energy_eV_per_atom": -0.683, "energy_above_hull_meV_per_atom": 59, "cohesive_energy_eV_per_atom": 3.64, "band_gap_eV": 0.0, "states_at_fermi_level_per_eV_per_atom": 0.04, "unenhanced_sommerfeld_coefficient_mJ_per_K2_per_mol_of_atoms": 0.1, "density_g_per_cm3": 5.18, "volume_Å3_per_atom": 27.08, "magnetic_order": "none", "formation_energy_with_spin_orbit_eV_per_atom": -0.686, "band_gap_with_spin_orbit_eV": 0.0, "states_at_fermi_level_with_spin_orbit_per_eV_per_atom": 0.04, "dimensions_of_bonding": 3, "is_polar": false, "nearest_neighbours_Å": {"In–N": 2.1, "Sr–N": 2.45, "In–Sn": 2.74}, "neighbours": {"Sr1": "2 N at 2.79 Å (103° apart), 3 In (2 at 3.40 and 1 at 3.66 Å), 3 Sn (1 at 3.44 and 2 at 3.52 Å) and 1 Sr at 3.57 Å [1 more Sn at 4.02 Å]", "Sr2": "3 N (1 at 2.45 and 2 at 2.86 Å), 3 In (2 at 3.44 and 1 at 3.65 Å), 2 Sn at 3.54 Å and 1 Sr at 3.57 Å [1 more Sn at 4.03 Å]", "In": "1 N at 2.10 Å, 2 Sn at 2.74 Å and 6 Sr at 3.40 to 3.66 Å", "Sn": "2 In at 2.74 Å (105° apart) and 5 Sr (1 at 3.44, 2 at 3.52 and 2 at 3.54 Å) [2 more Sr at 4.02 to 4.03 Å]", "N": "1 In at 2.10 Å and 5 Sr (1 at 2.45, 2 at 2.79 and 2 at 2.86 Å) [NInSr₅ octahedron, uneven bonds, angles 79 to 103°]"}, "lowest_mixture_of_other_formulas": [{"formula": "Sr2SnN2", "space_group": "P4_2/mbc", "share_of_atoms": 0.5, "formation_energy_eV_per_atom": -0.78, "structure_is_by_analogy": true}, {"formula": "SrIn2", "space_group": "P6_3/mmc", "share_of_atoms": 0.3, "formation_energy_eV_per_atom": -0.626, "structure_is_from": "the Materials Project"}, {"formula": "SrSn", "space_group": "Cmcm", "share_of_atoms": 0.2, "formation_energy_eV_per_atom": -0.819, "structure_is_from": "the Materials Project"}], "energy_above_that_mixture_meV_per_atom": 59}, "structure": {"cell": {"a": 7.392, "b": 4.355, "c": 8.838, "beta": 107.87}, "sites": [["Sr", "2e", 0.1777, 0.25, 0.3669], ["Sr", "2e", 0.1856, 0.25, 0.9649], ["In", "2e", 0.542, 0.25, 0.7557], ["Sn", "2e", 0.6945, 0.25, 0.3049], ["N", "2e", 0.8412, 0.25, 0.8341]], "relaxed_in": "r²SCAN+rVV10", "before_relaxation": {"source": "a calculated one from the Open Quantum Materials Database", "space_group": "P2_1/m", "cell": {"a": 7.458, "b": 4.368, "c": 8.952, "beta": 107.96}, "sites": [["Sr", "2e", 0.1825, 0.25, 0.3668], ["Sr", "2e", 0.1838, 0.25, 0.9632], ["In", "2e", 0.5412, 0.25, 0.7605], ["Sn", "2e", 0.7005, 0.25, 0.3066], ["N", "2e", 0.8414, 0.25, 0.8342]]}}, "notes_on_the_results": {"notes": ["DFT reaches this structure both by itself and after a learned potential has taken the relaxation's first steps. No distortion of lower symmetry was looked for, except any that an order of spins or orbitals brings, so the crystal may be unstable against one.", "The states at the Fermi level are averaged over about 0.1 eV. Its bands overlap so little that this average may be what gives it most of them, so they and the Sommerfeld coefficient are only rough.", "Through its 2 N, Sr1 shares an edge with 1 Sr, and corners with 6 Sr (Sr–N–Sr 98 to 173°). Through its 3 N, Sr2 shares edges with 3 Sr, and corners with 6 Sr (Sr–N–Sr 98 to 173°). That count leaves out In and Sn.", "No moments survive from a start with parallel spins.", "It has no gap, as the valence and conduction bands overlap, by at least 0.06 eV.", "With spin–orbit coupling it has no gap, as the valence and conduction bands overlap by at least 0.06 eV. Without it there is none, as they overlap by at least 0.06 eV. The two overlaps come from different k-points, so a change in them needn't all be the coupling's.", "Its bands, in r²SCAN+rVV10, touch or overlap only slightly, and that functional can close a real gap."], "on_the_method": {"known_error": "On compounds with a large volume per atom in our tests, it missed measured formation enthalpies by 0.06 eV per atom and volumes by 1.7% on average. Its competing phases and elements may have used any of our builds. Put on one zero, their energies agreed within 0.13 meV per atom in nine of ten, but about one magnetic run in fifty ended in another state."}}, "run_times": {"relaxation_and_ground_state": ["The learned potential PET-MAD, first guess at the structure, which DFT may not use (10 atoms): 12 s on 4 vCPUs (AMD EPYC).", "r²SCAN+rVV10 single point, 3 runs (10 atoms): from 13 s to 17 s (both of those: 36 k-points, spin-polarised) on 4 vCPUs (AMD EPYC), summing to 45 s.", "r²SCAN+rVV10 single point, 2 runs (10 atoms): 8 s (120 k-points, spin-polarised, light settings) and 10 s (320 k-points) on 16 vCPUs (AMD EPYC).", "r²SCAN+rVV10 relaxation, 2 runs (10 atoms, 6 steps): 8 s (48 k-points) and 10 s (144 k-points) on 16 vCPUs (AMD EPYC).", "r²SCAN+rVV10 single point with band energies, 3 runs (10 atoms, 168 k-points): from 7 s (bands at 21 k-points) to 11 s (bands at 252 k-points) on 16 vCPUs, summing to 25 s.", "r²SCAN+rVV10 single point with density of states (10 atoms, 72 k-points, 576-point k-mesh for the density of states): 12 s on 16 vCPUs (Intel Xeon).", "r²SCAN+rVV10+SOC single point with density of states (10 atoms, 72 k-points, 576-point k-mesh for the density of states): 36 s on 16 vCPUs (AMD EPYC).", "r²SCAN+rVV10+SOC single point with band energies (10 atoms, 72 k-points, bands at 15 k-points): 16 s on 16 vCPUs (AMD EPYC).", "Together these used 37 vCPU-minutes."]}}